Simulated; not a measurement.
{"formula": "Sc2O2Se", "space_group": "P6_3/mmc", "property": "orbital make-up of the electronic states", "method": {"name": "r²SCAN, with Löwdin's projections of the states", "program": "our DFT code", "known_error": "In our tests on 61 crystals, our DFT code and VASP agreed within 0.05 eV on a centre and 1 point on a share nine times in ten, but another choice of orbitals often changes a share by 10 to 60% of itself, and typically moves a centre by 0.1 eV, or by 0.3 for an early metal's d and 0.7 for a metal's p."}, "notes": ["Our DFT code projects the states on free atoms' orbitals, made orthogonal by Löwdin's method, and our own script averages over energy, so counts and shares are approximate.", "A shell's centre is the mean energy of the middle 80% of its filled states, over all its element's atoms, and its marks are the means around their 10% and 90% points. Its count includes its share of the bonds, so a formally empty shell has one too.", "What a shell has below the lowest energy that is counted, as in the 2s bands of N, O and F, is left out, so its count can be short.", "Energies are from the valence-band top, and states are counted down to −12 eV. A shell may have gaps between its marks, so its centre is a mean and needn't be a level. Weight in a distant band can pull a mark far out, and the centre too.", "The shares of the highest filled and the lowest empty state are means over any states that are degenerate with them. Those within 0.3 eV can differ, since a flatter band nearby can outweigh that state.", "The rest of the states lies in shells that aren't named, such as most elements' outer s, or in no orbital, as between the atoms. Most metals' empty p shells aren't projected on, so their neighbours' counts and shares take in part of that weight.", "The d shell of Sc is wide enough to take in part of the neighbours' states, so its weight in the filled states can be too high.", "These states are calculated without spin–orbit coupling, which would split Se 4p.", "The remaining notes are on the crystal's structure and ground state.", "The gap in r²SCAN is typically 20 to 30% too narrow, by our tests."], "structure": {"cell": {"a": 3.581, "c": 12.879}, "sites": [["Sc", "4f", "1/3", "2/3", 0.1022], ["O", "4f", "1/3", "2/3", 0.5633], ["Se", "2b", 0, 0, 0.25]], "relaxed_in": "r²SCAN", "starting_structure": "a calculated one, made by putting other elements into a structure from the Materials Project or the Crystallography Open Database and relaxing it with the learned potential PET-OMat"}, "values": {"filled_shells": {"Sc 3d": {"electrons_per_atom": 1.3, "centre_eV": -4.08, "lower_mark_eV": -5.7, "upper_mark_eV": -1.7}, "O 2p": {"electrons_per_atom": 5.0, "centre_eV": -4.47, "lower_mark_eV": -5.7, "upper_mark_eV": -2.7}, "Se 4p": {"electrons_per_atom": 4.8, "centre_eV": -2.54, "lower_mark_eV": -4.8, "upper_mark_eV": -1.0}}, "shares_within_0.3_eV_of_the_valence_band_top_percent": {"Se 4p": 81, "Sc 3d": 12, "O 2p": 6, "the rest": 1}, "shares_within_0.3_eV_of_the_conduction_band_bottom_percent": {"Sc 3d": 92, "O 2p": 5, "the rest": 3}, "shares_of_the_highest_filled_state_percent": {"Se 4p": 85, "O 2p": 7, "Sc 3d": 7, "the rest": 1}, "shares_of_the_lowest_empty_state_percent": {"Sc 3d": 93, "O 2p": 3, "the rest": 4}}, "ground_state": {"method": "r²SCAN", "program": "our DFT code", "energy_above_hull_meV_per_atom": 0, "magnetic_order": "none"}, "run_times": {"this_property": ["Our DFT code, r²SCAN single point with density of states (10 atoms, 192 k-points, 1,620-point k-mesh for the density of states): 7 s on 16 vCPUs (AMD EPYC)."]}}